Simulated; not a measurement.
{"formula": "YSc2Ru2", "space_group": "P4/mbm", "property": "optical response and colour of a metal", "method": {"name": "r²SCAN", "program": "dft", "known_error": "In our tests on 21 metals, its reflectance near 633 nm missed the measured one by 4 percentage points in the median, but by 19 to 28 in copper, TiN and AuAl₂, and in an earlier test by 38 in VN."}, "notes": ["The spectrum is that of independent particles, without local fields or spin–orbit coupling. The free electrons' damping isn't calculated, but taken as 0.1 eV. The transitions between bands are smeared by 0.1 eV, and their lifetimes, which would smooth peaks and dips, are left out.", "A reflectance is a flat surface's at normal incidence, and the colour is that of its mirror reflection in daylight. They and ε are means over polarisations. The film is free-standing and has that mean ε, and the sunlight is AM1.5G. The sphere is far smaller than the wavelength, and a value for a range is a mean over photon energy. The dip is the lowest clear local minimum from 390 to 750 nm, and its place is only rough.", "The lowest plasmon is taken as the first energy at which ε₁ rises through zero with an ε₂ under 2, or under 5 if that zero is sharp. The strongest peak of energy loss can lie far higher. Over 8 eV ε₁ often grazes zero, so the plasmon can be many eV wide, and another zero could have counted. Its energy hasn't been tested against measurement."], "structure": {"cell": {"a": 7.656, "c": 3.297}, "sites": [["Y", "2a", 0, 0, 0], ["Sc", "4h", 0.1418, 0.6418, 0.5], ["Ru", "4g", 0.345, 0.845, 0]], "relaxed_in": "r²SCAN", "starting_structure": "a calculated one from the Alexandria database"}, "values": {"unscreened_plasma_energy_of_free_electrons_eV": 3.41, "least_unscreened_plasma_energy_over_polarisations_eV": 3.09, "polarisation_of_plasmon_and_onset": "along c", "lowest_plasmon_eV": 10.15, "interband_onset_eV": null, "reflectance_percent": {"450 nm": 53, "550 nm": 54, "633 nm": 55, "650 nm": 57}, "permittivity_at_633_nm": {"ε1": 0.74, "ε2": 23}, "dip_in_reflectance": {"wavelength_nm": 440, "reflectance_percent": 53}, "interband_ε2": {"0.5 eV": 27, "0.75 eV": 56, "1 eV": 45, "1.25 eV": 31, "1.5 eV": 32, "2 eV": 22, "3 eV": 20, "5 eV": 8.1}, "colour_CIELAB": {"L*": 78, "a*": 0, "b*": 0, "C*": 1}, "sunlight_absorbed_by_an_opaque_piece_percent": 42, "daylight_through_a_10_nm_film_percent": 20, "width_of_hyperbolic_range_eV": 0.0, "absorption_of_a_small_sphere_in_water_um2_per_um3": {"400 to 700 nm": 12, "700 to 1350 nm": 3.9}, "mean_interband_ε2_from_800_to_2500_nm": 40}, "ground_state": {"method": "r²SCAN", "program": "dft", "energy_above_hull_meV_per_atom": 112, "magnetic_order": "none"}, "notes_on_the_results": {"notes": ["The free electrons' plasma energy is 3.41 eV (3.1 across c and 4.0 along c). The plasmon is given for light polarised along c, where the crystal conducts best. That polarisation's ε₁ first rises through zero at 0.60 eV, but with an ε₂ of 19 that is too damped to count as a plasmon. The lowest zero that is sharp, or has little loss, is the plasmon at 10.15 eV.", "Up to 8 eV, the mean ε₂ of the transitions between bands has a local peak of 54 at 0.8 eV. For light polarised along c, the ε₂ of the transitions between bands is already over 1 at 0.3 eV, the lowest energy that is looked at, so no onset is given. A clear window, in which it stays under 1 just above the plasmon, is looked for only where the plasmon lies under 5 eV.", "At 633 nm, by axis, ε is −0.89 + 21i across c and 4.0 + 27i along c.", "The absorption of a small sphere of it in water has no strong, clear peak between 0.5 and 5 eV, but rises to 65 μm² per μm³ by 5 eV. The sphere's plasmon needs ε₁ near −3.5 and a small ε₂.", "From 1.44 eV to 1.98 eV, ε₁ is negative for one polarisation and positive for another, and that is the widest of several such stretches. But to count as hyperbolic it has to be larger in size than ε₂ in both, and no such range is 0.05 eV wide. Within that stretch it comes nearest at 1.56 eV, where ε is −4.1 + 32i across c and 18 + 28i along c."]}, "run_times": {"this_property": ["r²SCAN single point with independent-particle optics (10 atoms, 288 k-points, 144-point k-mesh for the optics, 174 bands, k·p interpolation between the k-points): 2.3 min on 4 vCPUs (Intel Xeon)."]}}